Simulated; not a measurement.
{"series": "dissociative adsorption, as the cover of the other sites changes (reaction: SiH₃CH₃(g) → SiH₂CH₃* + H*; crystal: Si; face: (001)-2×1; at the two atoms of one dimer (bare Ge and bare Ge))", "what_changes": "the cover of the other sites", "about": "These values are gathered from the members' own records, and the series may have further members that aren't given here. A pair of members is compared in the methods that have both. The methods disagree on it if two put it in opposite orders, each by more than any stated margin, and it's otherwise too close to tell if one is within that margin. Signs are counted likewise. A percentage is null where the mean size is within the margin. Agreement between methods doesn't show that they're right.", "quantities": [{"quantity": "the barrier from the lowest earlier minimum on the surface to the saddle, in eV", "methods_and_checks": [{"for": ["H"], "about": "Plane-wave PAW DFT on slabs in the DFT code, with no zero-point terms. A learned potential proposed the structures, r²SCAN+rVV10 converged them, and any other method is a single point on those. This sort of step missed our check against measurements. Against 3 measured activation energies of hydrides' and HCl's sticking on Si(001) and Ge(001), with zero-point terms added and the lowest of our mechanisms for each, r²SCAN+rVV10 was off by 0.33 eV on average (98% of their mean size), and too low in each. On the same structures the error was 0.26 eV (77%) in HSE06-D3(BJ), 0.21 eV (62%) in rev-vdW-DF2, 0.19 eV (57%) in RPBE. An apparent activation energy of sticking is only a rough measure of the saddle's energy from the gas. RPBE has no dispersion term, so can put a state that dispersion binds, as it does a large adsorbed molecule, far too high. The methods' agreement is therefore also counted without it. A value “on a cluster” is a hybrid's on the slab, corrected to the named method on a cluster that is cut from it, and so isn't independent of that hybrid's."}, {"for": ["none"], "about": "Plane-wave PAW DFT on slabs in the DFT code, with no zero-point terms. A learned potential proposed the structures, r²SCAN+rVV10 converged them, and any other method is a single point on those. This sort of step missed our check against measurements. Against 3 measured activation energies of hydrides' and HCl's sticking on Si(001) and Ge(001), with zero-point terms added and the lowest of our mechanisms for each, r²SCAN+rVV10 was off by 0.33 eV on average (98% of their mean size), and too low in each. On the same structures the error was 0.26 eV (77%) in HSE06-D3(BJ), 0.21 eV (62%) in rev-vdW-DF2, 0.19 eV (57%) in RPBE. An apparent activation energy of sticking is only a rough measure of the saddle's energy from the gas. RPBE has no dispersion term, so can put a state that dispersion binds, as it does a large adsorbed molecule, far too high. The methods' agreement is therefore also counted without it."}], "members": [{"member": "H", "r²SCAN+rVV10": 0.51, "CCSD(T) on a cluster": 0.62, "HSE06-D3(BJ)": 0.55, "rev-vdW-DF2": 0.63, "RPBE": 0.66, "ωB97M-V": 0.68}, {"member": "none", "r²SCAN+rVV10": 0.6, "HSE06-D3(BJ)": 0.69, "rev-vdW-DF2": 0.71, "RPBE": 0.69}], "agreement": {"margin": 0.03, "all methods but CCSD(T) on a cluster and RPBE": {"on_each_member's_sign": {"agree": 2, "disagree": 0}, "on_each_pair's_order": {"agree": 1, "disagree": 0}}, "all methods": {"on_each_member's_sign": {"agree": 2, "disagree": 0}, "on_each_pair's_order": {"agree": 0, "disagree": 0, "too_close_to_tell": 1}}, "HSE06-D3(BJ) against r²SCAN+rVV10": {"on_each_member's_sign": {"agree": 2, "disagree": 0}, "on_each_pair's_order": {"agree": 1, "disagree": 0}, "mean_difference": 0.065, "mean_absolute_difference_as_percent_of_the_mean_size": 11.7, "mean_absolute_difference_in_changes_between_members_as_percent_of_their_mean_size": 55.6}, "rev-vdW-DF2 against r²SCAN+rVV10": {"on_each_member's_sign": {"agree": 2, "disagree": 0}, "on_each_pair's_order": {"agree": 1, "disagree": 0}, "mean_difference": 0.115, "mean_absolute_difference_as_percent_of_the_mean_size": 20.7, "mean_absolute_difference_in_changes_between_members_as_percent_of_their_mean_size": 11.1}, "RPBE against r²SCAN+rVV10": {"on_each_member's_sign": {"agree": 2, "disagree": 0}, "on_each_pair's_order": {"agree": 0, "disagree": 0, "too_close_to_tell": 1}, "mean_difference": 0.12, "mean_absolute_difference_as_percent_of_the_mean_size": 21.6, "mean_absolute_difference_in_changes_between_members_as_percent_of_their_mean_size": 66.7}}}, {"quantity": "the largest rise on the whole way from the reactants to the products, any desorption included, in eV", "methods_and_checks": [{"for": ["H"], "about": "Plane-wave PAW DFT on slabs in the DFT code, with no zero-point terms. A learned potential proposed the structures, r²SCAN+rVV10 converged them, and any other method is a single point on those. This sort of step missed our check against measurements. Against 3 measured activation energies of hydrides' and HCl's sticking on Si(001) and Ge(001), with zero-point terms added and the lowest of our mechanisms for each, r²SCAN+rVV10 was off by 0.33 eV on average (98% of their mean size), and too low in each. On the same structures the error was 0.26 eV (77%) in HSE06-D3(BJ), 0.21 eV (62%) in rev-vdW-DF2, 0.19 eV (57%) in RPBE. An apparent activation energy of sticking is only a rough measure of the saddle's energy from the gas. RPBE has no dispersion term, so can put a state that dispersion binds, as it does a large adsorbed molecule, far too high. The methods' agreement is therefore also counted without it. A value “on a cluster” is a hybrid's on the slab, corrected to the named method on a cluster that is cut from it, and so isn't independent of that hybrid's."}, {"for": ["none"], "about": "Plane-wave PAW DFT on slabs in the DFT code, with no zero-point terms. A learned potential proposed the structures, r²SCAN+rVV10 converged them, and any other method is a single point on those. This sort of step missed our check against measurements. Against 3 measured activation energies of hydrides' and HCl's sticking on Si(001) and Ge(001), with zero-point terms added and the lowest of our mechanisms for each, r²SCAN+rVV10 was off by 0.33 eV on average (98% of their mean size), and too low in each. On the same structures the error was 0.26 eV (77%) in HSE06-D3(BJ), 0.21 eV (62%) in rev-vdW-DF2, 0.19 eV (57%) in RPBE. An apparent activation energy of sticking is only a rough measure of the saddle's energy from the gas. RPBE has no dispersion term, so can put a state that dispersion binds, as it does a large adsorbed molecule, far too high. The methods' agreement is therefore also counted without it."}], "members": [{"member": "H", "r²SCAN+rVV10": 0.51, "CCSD(T) on a cluster": 0.62, "HSE06-D3(BJ)": 0.55, "rev-vdW-DF2": 0.63, "RPBE": 0.7, "ωB97M-V": 0.68}, {"member": "none", "r²SCAN+rVV10": 0.6, "HSE06-D3(BJ)": 0.69, "rev-vdW-DF2": 0.71, "RPBE": 0.69}], "agreement": {"margin": 0.03, "all methods but CCSD(T) on a cluster and RPBE": {"on_each_member's_sign": {"agree": 2, "disagree": 0}, "on_each_pair's_order": {"agree": 1, "disagree": 0}}, "all methods": {"on_each_member's_sign": {"agree": 2, "disagree": 0}, "on_each_pair's_order": {"agree": 0, "disagree": 0, "too_close_to_tell": 1}}, "HSE06-D3(BJ) against r²SCAN+rVV10": {"on_each_member's_sign": {"agree": 2, "disagree": 0}, "on_each_pair's_order": {"agree": 1, "disagree": 0}, "mean_difference": 0.065, "mean_absolute_difference_as_percent_of_the_mean_size": 11.7, "mean_absolute_difference_in_changes_between_members_as_percent_of_their_mean_size": 55.6}, "rev-vdW-DF2 against r²SCAN+rVV10": {"on_each_member's_sign": {"agree": 2, "disagree": 0}, "on_each_pair's_order": {"agree": 1, "disagree": 0}, "mean_difference": 0.115, "mean_absolute_difference_as_percent_of_the_mean_size": 20.7, "mean_absolute_difference_in_changes_between_members_as_percent_of_their_mean_size": 11.1}, "RPBE against r²SCAN+rVV10": {"on_each_member's_sign": {"agree": 2, "disagree": 0}, "on_each_pair's_order": {"agree": 0, "disagree": 0, "too_close_to_tell": 1}, "mean_difference": 0.14, "mean_absolute_difference_as_percent_of_the_mean_size": 25.2, "mean_absolute_difference_in_changes_between_members_as_percent_of_their_mean_size": 111.1}}}, {"quantity": "the saddle's energy from the gas, in eV", "methods_and_checks": [{"for": ["H"], "about": "Plane-wave PAW DFT on slabs in the DFT code, with no zero-point terms. A learned potential proposed the structures, r²SCAN+rVV10 converged them, and any other method is a single point on those. This sort of step missed our check against measurements. Against 3 measured activation energies of hydrides' and HCl's sticking on Si(001) and Ge(001), with zero-point terms added and the lowest of our mechanisms for each, r²SCAN+rVV10 was off by 0.33 eV on average (98% of their mean size), and too low in each. On the same structures the error was 0.26 eV (77%) in HSE06-D3(BJ), 0.21 eV (62%) in rev-vdW-DF2, 0.19 eV (57%) in RPBE. An apparent activation energy of sticking is only a rough measure of the saddle's energy from the gas. RPBE has no dispersion term, so can put a state that dispersion binds, as it does a large adsorbed molecule, far too high. The methods' agreement is therefore also counted without it. A value “on a cluster” is a hybrid's on the slab, corrected to the named method on a cluster that is cut from it, and so isn't independent of that hybrid's."}, {"for": ["none"], "about": "Plane-wave PAW DFT on slabs in the DFT code, with no zero-point terms. A learned potential proposed the structures, r²SCAN+rVV10 converged them, and any other method is a single point on those. This sort of step missed our check against measurements. Against 3 measured activation energies of hydrides' and HCl's sticking on Si(001) and Ge(001), with zero-point terms added and the lowest of our mechanisms for each, r²SCAN+rVV10 was off by 0.33 eV on average (98% of their mean size), and too low in each. On the same structures the error was 0.26 eV (77%) in HSE06-D3(BJ), 0.21 eV (62%) in rev-vdW-DF2, 0.19 eV (57%) in RPBE. An apparent activation energy of sticking is only a rough measure of the saddle's energy from the gas. RPBE has no dispersion term, so can put a state that dispersion binds, as it does a large adsorbed molecule, far too high. The methods' agreement is therefore also counted without it."}], "members": [{"member": "H", "r²SCAN+rVV10": 0.05, "CCSD(T) on a cluster": 0.17, "HSE06-D3(BJ)": 0.0, "rev-vdW-DF2": 0.21, "RPBE": 0.7, "ωB97M-V": 0.15}, {"member": "none", "r²SCAN+rVV10": 0.03, "HSE06-D3(BJ)": 0.0, "rev-vdW-DF2": 0.2, "RPBE": 0.68}], "agreement": {"margin": 0.03, "all methods but CCSD(T) on a cluster and RPBE": {"on_each_member's_sign": {"agree": 0, "disagree": 0, "too_close_to_tell": 2}, "on_each_pair's_order": {"agree": 0, "disagree": 0, "too_close_to_tell": 1}}, "all methods": {"on_each_member's_sign": {"agree": 0, "disagree": 0, "too_close_to_tell": 2}, "on_each_pair's_order": {"agree": 0, "disagree": 0, "too_close_to_tell": 1}}, "HSE06-D3(BJ) against r²SCAN+rVV10": {"on_each_member's_sign": {"agree": 0, "disagree": 0, "too_close_to_tell": 2}, "on_each_pair's_order": {"agree": 0, "disagree": 0, "too_close_to_tell": 1}, "mean_difference": -0.04, "mean_absolute_difference_as_percent_of_the_mean_size": 100.0, "mean_absolute_difference_in_changes_between_members_as_percent_of_their_mean_size": null}, "rev-vdW-DF2 against r²SCAN+rVV10": {"on_each_member's_sign": {"agree": 1, "disagree": 0, "too_close_to_tell": 1}, "on_each_pair's_order": {"agree": 0, "disagree": 0, "too_close_to_tell": 1}, "mean_difference": 0.165, "mean_absolute_difference_as_percent_of_the_mean_size": 412.5, "mean_absolute_difference_in_changes_between_members_as_percent_of_their_mean_size": null}, "RPBE against r²SCAN+rVV10": {"on_each_member's_sign": {"agree": 1, "disagree": 0, "too_close_to_tell": 1}, "on_each_pair's_order": {"agree": 0, "disagree": 0, "too_close_to_tell": 1}, "mean_difference": 0.65, "mean_absolute_difference_as_percent_of_the_mean_size": 1625.0, "mean_absolute_difference_in_changes_between_members_as_percent_of_their_mean_size": null}}}, {"quantity": "the adsorption energy, in eV", "methods_and_checks": [{"for": ["H"], "about": "Plane-wave PAW DFT on slabs in the DFT code, with no zero-point terms. A learned potential proposed the structures, r²SCAN+rVV10 converged them, and any other method is a single point on those. This sort of step missed our check against measurements. Against 3 measured activation energies of hydrides' and HCl's sticking on Si(001) and Ge(001), with zero-point terms added and the lowest of our mechanisms for each, r²SCAN+rVV10 was off by 0.33 eV on average (98% of their mean size), and too low in each. On the same structures the error was 0.26 eV (77%) in HSE06-D3(BJ), 0.21 eV (62%) in rev-vdW-DF2, 0.19 eV (57%) in RPBE. An apparent activation energy of sticking is only a rough measure of the saddle's energy from the gas. RPBE has no dispersion term, so can put a state that dispersion binds, as it does a large adsorbed molecule, far too high. The methods' agreement is therefore also counted without it. A value “on a cluster” is a hybrid's on the slab, corrected to the named method on a cluster that is cut from it, and so isn't independent of that hybrid's."}, {"for": ["none"], "about": "Plane-wave PAW DFT on slabs in the DFT code, with no zero-point terms. A learned potential proposed the structures, r²SCAN+rVV10 converged them, and any other method is a single point on those. This sort of step missed our check against measurements. Against 3 measured activation energies of hydrides' and HCl's sticking on Si(001) and Ge(001), with zero-point terms added and the lowest of our mechanisms for each, r²SCAN+rVV10 was off by 0.33 eV on average (98% of their mean size), and too low in each. On the same structures the error was 0.26 eV (77%) in HSE06-D3(BJ), 0.21 eV (62%) in rev-vdW-DF2, 0.19 eV (57%) in RPBE. An apparent activation energy of sticking is only a rough measure of the saddle's energy from the gas. RPBE has no dispersion term, so can put a state that dispersion binds, as it does a large adsorbed molecule, far too high. The methods' agreement is therefore also counted without it."}], "members": [{"member": "H", "r²SCAN+rVV10": -0.46, "CCSD(T) on a cluster": -0.45, "HSE06-D3(BJ)": -0.56, "rev-vdW-DF2": -0.41, "RPBE": 0.04, "ωB97M-V": -0.53}, {"member": "none", "r²SCAN+rVV10": -0.57, "HSE06-D3(BJ)": -0.69, "rev-vdW-DF2": -0.51, "RPBE": 0.1}], "agreement": {"margin": 0.03, "all methods but CCSD(T) on a cluster and RPBE": {"on_each_member's_sign": {"agree": 2, "disagree": 0}, "on_each_pair's_order": {"agree": 1, "disagree": 0}}, "all methods": {"on_each_member's_sign": {"agree": 0, "disagree": 2}, "on_each_pair's_order": {"agree": 0, "disagree": 1}}, "HSE06-D3(BJ) against r²SCAN+rVV10": {"on_each_member's_sign": {"agree": 2, "disagree": 0}, "on_each_pair's_order": {"agree": 1, "disagree": 0}, "mean_difference": -0.11, "mean_absolute_difference_as_percent_of_the_mean_size": 21.4, "mean_absolute_difference_in_changes_between_members_as_percent_of_their_mean_size": 18.2}, "rev-vdW-DF2 against r²SCAN+rVV10": {"on_each_member's_sign": {"agree": 2, "disagree": 0}, "on_each_pair's_order": {"agree": 1, "disagree": 0}, "mean_difference": 0.055, "mean_absolute_difference_as_percent_of_the_mean_size": 10.7, "mean_absolute_difference_in_changes_between_members_as_percent_of_their_mean_size": 9.1}, "RPBE against r²SCAN+rVV10": {"on_each_member's_sign": {"agree": 0, "disagree": 2}, "on_each_pair's_order": {"agree": 0, "disagree": 1}, "mean_difference": 0.585, "mean_absolute_difference_as_percent_of_the_mean_size": 113.6, "mean_absolute_difference_in_changes_between_members_as_percent_of_their_mean_size": 154.5}}}, {"quantity": "the reaction energy, in eV", "methods_and_checks": [{"for": ["H"], "about": "Plane-wave PAW DFT on slabs in the DFT code, with no zero-point terms. A learned potential proposed the structures, r²SCAN+rVV10 converged them, and any other method is a single point on those. This sort of step missed our check against measurements. Against 3 measured activation energies of hydrides' and HCl's sticking on Si(001) and Ge(001), with zero-point terms added and the lowest of our mechanisms for each, r²SCAN+rVV10 was off by 0.33 eV on average (98% of their mean size), and too low in each. On the same structures the error was 0.26 eV (77%) in HSE06-D3(BJ), 0.21 eV (62%) in rev-vdW-DF2, 0.19 eV (57%) in RPBE. An apparent activation energy of sticking is only a rough measure of the saddle's energy from the gas. RPBE has no dispersion term, so can put a state that dispersion binds, as it does a large adsorbed molecule, far too high. The methods' agreement is therefore also counted without it. A value “on a cluster” is a hybrid's on the slab, corrected to the named method on a cluster that is cut from it, and so isn't independent of that hybrid's."}, {"for": ["none"], "about": "Plane-wave PAW DFT on slabs in the DFT code, with no zero-point terms. A learned potential proposed the structures, r²SCAN+rVV10 converged them, and any other method is a single point on those. This sort of step missed our check against measurements. Against 3 measured activation energies of hydrides' and HCl's sticking on Si(001) and Ge(001), with zero-point terms added and the lowest of our mechanisms for each, r²SCAN+rVV10 was off by 0.33 eV on average (98% of their mean size), and too low in each. On the same structures the error was 0.26 eV (77%) in HSE06-D3(BJ), 0.21 eV (62%) in rev-vdW-DF2, 0.19 eV (57%) in RPBE. An apparent activation energy of sticking is only a rough measure of the saddle's energy from the gas. RPBE has no dispersion term, so can put a state that dispersion binds, as it does a large adsorbed molecule, far too high. The methods' agreement is therefore also counted without it."}], "members": [{"member": "H", "r²SCAN+rVV10": -1.88, "CCSD(T) on a cluster": -1.97, "HSE06-D3(BJ)": -1.99, "rev-vdW-DF2": -1.56, "RPBE": -1.03, "ωB97M-V": -2.0}, {"member": "none", "r²SCAN+rVV10": -1.72, "HSE06-D3(BJ)": -1.81, "rev-vdW-DF2": -1.41, "RPBE": -0.92}], "agreement": {"margin": 0.03, "all methods but CCSD(T) on a cluster and RPBE": {"on_each_member's_sign": {"agree": 2, "disagree": 0}, "on_each_pair's_order": {"agree": 1, "disagree": 0}}, "all methods": {"on_each_member's_sign": {"agree": 2, "disagree": 0}, "on_each_pair's_order": {"agree": 1, "disagree": 0}}, "HSE06-D3(BJ) against r²SCAN+rVV10": {"on_each_member's_sign": {"agree": 2, "disagree": 0}, "on_each_pair's_order": {"agree": 1, "disagree": 0}, "mean_difference": -0.1, "mean_absolute_difference_as_percent_of_the_mean_size": 5.6, "mean_absolute_difference_in_changes_between_members_as_percent_of_their_mean_size": 12.5}, "rev-vdW-DF2 against r²SCAN+rVV10": {"on_each_member's_sign": {"agree": 2, "disagree": 0}, "on_each_pair's_order": {"agree": 1, "disagree": 0}, "mean_difference": 0.315, "mean_absolute_difference_as_percent_of_the_mean_size": 17.5, "mean_absolute_difference_in_changes_between_members_as_percent_of_their_mean_size": 6.2}, "RPBE against r²SCAN+rVV10": {"on_each_member's_sign": {"agree": 2, "disagree": 0}, "on_each_pair's_order": {"agree": 1, "disagree": 0}, "mean_difference": 0.825, "mean_absolute_difference_as_percent_of_the_mean_size": 45.8, "mean_absolute_difference_in_changes_between_members_as_percent_of_their_mean_size": 31.2}}}]}